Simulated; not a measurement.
{"fragment": "C", "formula": "C", "covered_by": "N*, 6 in the cell, or 5.8 a nm²", "face": "Ir(111)", "about": "Part of a network of reactions for the thermal atomic layer deposition of Ir on itself. The slab was cut from the crystal at rev-vdW-DF2's lattice (a = 3.859 Å), and is 11.1 Å thick, with its lowest 67% of atoms held. In rev-vdW-DF2's tests of this slab with Cl, CO and an adatom, a finer k-mesh than the energies' moved an energy of adsorption by up to 0.02 eV (1.0%), a wider cell (where the site was the same) by 0.05 eV (2.3%), and more held layers by 0.06 eV (2.9%), where the percentages are of those energies' mean size.", "method": "Plane-wave PAW DFT in our DFT code. rev-vdW-DF2 made the structures and vibrations, from starts that learned potentials proposed, and r²SCAN+rVV10, optB88-vdW and RPBE are single points on those structures. optB88-vdW is close kin to rev-vdW-DF2, so their agreement shows little. RPBE has no dispersion, so it binds large fragments too weakly, to the slab and to each other. A star marks what is adsorbed. Energies are electronic, with no zero-point energy unless they say so. PET-MAD ran with D3 dispersion. The slab is Ir96, with its lowest 64 atoms held, in a cell of 1.03 nm² by 25 Å, with a dipole correction. Its k-mesh is 2×2 shifted for structures and 3×3 shifted for energies, which are extrapolated from a Gaussian smearing of 0.2 eV. Each energy had a search for lower electronic states. rev-vdW-DF2's also tested for a magnet, and the other methods have spin only where it found one. In a bond or a structure the slab's atoms are marked (s) and the layer's (l), and z is from the slab's highest atom under the layer alone. Atoms count as bonded within 1.22 times the sum of their covalent radii plus 0.1 Å, and hollows of different stacking aren't told apart. Wavenumbers are with the slab held still, so by the reduced mass the stretch of a bond to one of its atoms is too low, by up to about half where that atom is much the lighter. The layer is held still too, so the stretch of a heavy atom's bond to one of its light atoms can be several times too low. The layer's copies are spectators, and whatever the equation names is added to them. Every structure has that same count, which stay whole on the slab but are arranged anew, and its energy is taken against the layer alone, as its own search arranged it, which needn't be the lowest way. What is added can squeeze the spectators into the rest of a small cell, which can cost more than on a wide face at this coverage. Only a metal atom that is added, bare or in a complex, may bond to spectators, and not if one of its ligands is their like. Any other bond to one counts as another species, and so as another step. Whether such a layer would form, or last at a process's temperature, isn't tested here.", "the_layer_alone_in_rev-vdW-DF2": {"copies_by_their_bonds": {"N to 3 Ir": 6}}, "known_errors": ["Against 9 binding energies of H, O and small molecules on Ru, Rh and Ir, derived from measurements, the mean absolute error was 0.33 eV (29% of the mean size) in rev-vdW-DF2, 0.49 (43%) in r²SCAN+rVV10, 0.33 (29%) in optB88-vdW and 0.29 (25%) in RPBE. In rev-vdW-DF2, all of them were too strong. RPBE's error is mostly that of NH₃ and two alkanes, which it binds too weakly or not at all. In rev-vdW-DF2, 7 differences between them of over 0.2 eV (0.61 on average) were 25% off, and 100% had the right sign. So rev-vdW-DF2 missed our pass mark (0.2 eV and 25%, with differences under 50% off and 85% right in sign). Trends between faces are barely tested. No measured case had a halogen, a precursor or a large ligand, or was on Mo or a compound.", "That check is of clean faces. Among spectators only two values were checked, water's binding among O on Ru and CO's barrier to burning among O on Rh (with 0.44 of a layer, against the measured 0.5), and the mean absolute error was 0.18 eV (20% of the mean size) in rev-vdW-DF2, 0.33 (37%) in r²SCAN+rVV10, 0.18 (21%) in optB88-vdW and 0.27 (30%) in RPBE. These are too few for a pass.", "A lower arrangement may exist. A fragment that is no step's reactant has seldom had such a start.", "Of 161 random states and tops on covered faces, a search twice as long from another seed found one lower by over 0.1 eV for 29 (18%), by 1.12 eV at most, and only a higher one for 25. It found one for 1 of the 2 that had none.", "In 14 random cases with no spin in the narrower cells, VASP's r²SCAN+rVV10 gave the saddles' heights over their two ends within 0.008 eV of this program's on average (1.0% of their mean size), and 0.04 eV at worst."], "search": "The learned potential PET-MAD relaxed 72 starts, and then 32 changes to the lowest. Some were set aside, as it bonded to a spectator (10 starts). Another learned potential relaxed the lowest again. DFT relaxed 4 of the proposed structures.", "reaction": "CH4(g) → C* + 2 H2(g)", "its_energy_eV": {"covered": {"rev-vdW-DF2": 2.46, "r²SCAN+rVV10": 2.54, "optB88-vdW": 2.54, "RPBE": 2.81, "range": "0.35 eV, 14% of their mean size (0.08 eV without RPBE)", "signs": "agree"}, "clean": {"rev-vdW-DF2": 1.38, "r²SCAN+rVV10": 1.4, "optB88-vdW": 1.46, "RPBE": 1.74}}, "rise_from_the_clean_face_eV": {"rev-vdW-DF2": 1.08, "r²SCAN+rVV10": 1.14, "optB88-vdW": 1.08, "RPBE": 1.08, "range": "0.06 eV, 5% of their mean size (0.06 eV without RPBE)", "signs": "agree"}, "in_rev-vdW-DF2": {"bonded": "C to 3 Ir", "bonded_on_the_clean_face": "C to 3 Ir", "bonds_to_the_slab_Å": {"C1–Ir(s)": [1.92, 1.92, 2.01]}, "bader_charge_e": -0.4, "work_function_eV": {"the_layer_alone": 6.12, "with_it": 6.21}, "wavenumbers_cm-1": "452 535 627", "to_the_nearest_spectators_Å": ["C1–N(l) 2.93", "C1–N(l) 4.54", "C1–N(l) 4.54"], "structure_Å": "C1 0.00 0.00 1.02; Ir(s) -1.29 -0.85 -0.12; Ir(s) 1.48 -0.88 -0.02; Ir(s) 0.07 1.55 -0.13; N(l) 2.93 0.00 1.07; N(l) -3.88 -2.36 1.07; N(l) -4.01 2.13 1.09"}, "run_times": ["a search for a fragment's layers with the learned potential PET-MAD (116 atoms): 1,474 s on 16 vCPUs (AMD EPYC).", "anneals by molecular dynamics, and relaxations with a learned potential, and not DFT (102 atoms): 120 s on one shared H100.", "relaxations with a learned potential, and not DFT, 2 runs (102 to 103 atoms): 1 s each on one shared H100.", "rev-vdW-DF2 relaxation of a slab in our DFT code, 8 runs (102 to 103 atoms): 67 to 259 s each on 16 vCPUs (AMD EPYC, Intel Xeon).", "rev-vdW-DF2 single point on a slab in our DFT code, with a search for lower electronic states, 4 runs (102 to 103 atoms): 44 to 1,040 s each on 16 vCPUs (AMD EPYC, Intel Xeon).", "a search for a fragment's poses with the learned potential PET-MAD (97 atoms): 49 s on 16 vCPUs (AMD EPYC).", "a search for a fragment's poses among spectators with the learned potential PET-MAD (103 atoms): 175 s on 16 vCPUs (AMD EPYC).", "r²SCAN+rVV10 single point on a slab in our DFT code, with a search for lower electronic states, 2 runs (102 to 103 atoms): 258 to 544 s each on 16 vCPUs (AMD EPYC, Intel Xeon).", "optB88-vdW single point on a slab in our DFT code, with a search for lower electronic states, 2 runs (102 to 103 atoms): 71 to 73 s each on 16 vCPUs (AMD EPYC).", "RPBE single point on a slab in our DFT code, with a search for lower electronic states, 2 runs (102 to 103 atoms): 52 to 80 s each on 16 vCPUs (AMD EPYC).", "rev-vdW-DF2 force constants of an adsorbate by finite differences in our DFT code (103 atoms): 185 s on 16 vCPUs (Intel Xeon)."]}